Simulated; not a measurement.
{"formula": "Tl5AuCl8", "space_group": "I-4", "property": "relaxed structure and formation energy", "method": {"name": "r²SCAN+rVV10", "program": "our DFT code"}, "notes": ["A learned potential took the relaxation's first steps, and DFT finished it. No distortion of lower symmetry was looked for, except any that an order of spins or orbitals brings, so the crystal may be unstable against one.", "The values with spin–orbit coupling rest on a further run, with no atom moved. All the others leave it out. In our tests on six compounds, our DFT code and VASP differed by 0.01 eV per atom on average in the coupling's effect on the formation energy.", "The hull is built from a list of measured and predicted phases of these elements, in the same method. Most of those were relaxed by a learned potential and then loosely by DFT, which in a few left the potential's cell as it was.", "In our tests the cohesive energies of 22 transition metals missed by 0.4 eV per atom on average, and a compound carries its elements' errors in proportion.", "Without spin–orbit coupling, which lowers free atoms of Tl, Pb, Bi and Po, the cohesive energy is too high.", "A label such as Tl1 counts that element's sites, in the structure's order.", "The formation energy is relative to hcp Tl, fcc Au and Cl₂ molecules.", "Our list of phases has no other structure of this formula, so none was compared."], "caution": "Some of these results are doubtful; see the notes after them.", "values": {"formation_energy_eV_per_atom": -1.004, "energy_above_hull_meV_per_atom": 47, "cohesive_energy_eV_per_atom": 2.87, "band_gap_eV": 0.52, "gap_is_direct": false, "least_direct_gap_eV": 0.72, "density_g_per_cm3": 6.19, "volume_Å3_per_atom": 28.8, "magnetic_order": "none", "formation_energy_with_spin_orbit_eV_per_atom": -0.947, "band_gap_with_spin_orbit_eV": 0.57, "least_direct_gap_with_spin_orbit_eV": 0.77, "dimensions_of_bonding": 3, "is_polar": false, "nearest_neighbours_Å": {"Au–Cl": 2.31, "Tl–Cl": 2.93}, "neighbours": {"Tl1": "8 Cl (4 at 3.04 and 4 at 3.43 Å)", "Tl2": "6 Cl at 2.93 to 3.52 Å [1 more Cl at 3.64 Å]", "Au": "4 Cl at 2.31 Å [AuCl₄ square]", "Cl1": "1 Au at 2.31 Å and 4 Tl (1 at 3.39, 2 at 3.43 and 1 at 3.52 Å)", "Cl2": "4 Tl (1 at 2.93, 1 at 3.01 and 2 at 3.04 Å)"}, "lowest_mixture_of_other_formulas": [{"formula": "Tl2Cl3", "space_group": "Pnma", "share_of_atoms": 0.857, "formation_energy_eV_per_atom": -1.147, "structure_is_from": "the Materials Project"}, {"formula": "TlAuCl4", "space_group": "C2/c", "share_of_atoms": 0.086, "formation_energy_eV_per_atom": -0.794, "structure_is_from": "the Materials Project"}, {"formula": "Au", "share_of_atoms": 0.057}], "energy_above_that_mixture_meV_per_atom": 47}, "structure": {"cell": {"a": 8.954, "c": 10.059}, "sites": [["Tl", "2a", 0, 0, 0], ["Tl", "8g", 0.1019, 0.255, 0.6018], ["Au", "2c", 0, 0.5, 0.25], ["Cl", "8g", 0.0599, 0.2492, 0.2539], ["Cl", "8g", 0.0702, 0.311, 0.8959]], "relaxed_in": "r²SCAN+rVV10", "before_relaxation": {"source": "a calculated one from the Alexandria database", "space_group": "I-4", "cell": {"a": 9.313, "c": 10.754}, "sites": [["Tl", "2a", 0, 0, 0], ["Tl", "8g", 0.0995, 0.2681, 0.6112], ["Au", "2c", 0, 0.5, 0.25], ["Cl", "8g", 0.054, 0.2562, 0.2561], ["Cl", "8g", 0.0697, 0.3047, 0.8899]]}}, "notes_on_the_results": {"notes": ["With a gap as narrow as this crystal's, r²SCAN+rVV10 can put the wrong valley lowest, as it does in Ge.", "Through its 8 Cl, Tl1 shares edges with 8 Tl, and corners with 8 Tl and 4 Au. Through its 6 Cl, Tl2 shares edges with 5 Tl and 1 Au, and corners with 8 Tl (Tl–Cl–Tl 71 to 157°) and 1 Au. Through its 4 Cl, Au shares edges with 4 Tl, and corners with 8 Tl.", "No moments survive from a start with parallel spins.", "The band gap is indirect, from the zone-boundary point k = (0.5, 0.5, 0) to Γ. The least direct gap lies at the zone-boundary point k = (0.5, 0.5, 0). Here k is in the reciprocal axes of the conventional cell.", "Spin–orbit coupling changes the gap by at most a third, and on average narrows the direct gaps by under a third of the least one, so the bands are taken not to be inverted by it.", "In our tests on compounds of Rh, Ir, Pd, Pt or Au with oxygen or a halogen, so narrow a gap in r²SCAN+rVV10 was typically 45 to 65% narrower than HSE06's, which may itself be too wide."], "on_the_method": {"known_error": "On compounds with a large volume per atom in our tests, it missed measured formation enthalpies by 0.06 eV per atom and volumes by 1.7% on average. Its competing phases and elements may have used any of our builds. Put on one zero, their energies agreed within 0.13 meV per atom in nine of ten, but about one magnetic run in fifty ended in another state."}}, "run_times": {"relaxation_and_ground_state": ["The learned potential PET-MAD, first guess at the structure, which DFT may not use (14 atoms): 12 s on 4 vCPUs (Intel Xeon).", "Our DFT code, r²SCAN+rVV10 single point, 2 runs (14 atoms, 3×3×3 k-mesh): 10 s and 23 s (spin-polarised) on 4 vCPUs (Intel Xeon).", "Our DFT code, r²SCAN+rVV10 single point (14 atoms, 128 k-points): 8 s on 16 vCPUs (Intel Xeon).", "Our DFT code, r²SCAN+rVV10 relaxation, 2 runs (14 atoms): 16 s (108 k-points, 2 steps) and 20 s (4×4×4 k-mesh, 8 steps) on 16 vCPUs (Intel Xeon).", "Our DFT code, r²SCAN+rVV10 single point with band energies (14 atoms, 4×4×4 k-mesh, bands at 55 k-points): 17 s on 16 vCPUs (Intel Xeon).", "Our DFT code, r²SCAN+rVV10 single point with band energies (14 atoms, 4×4×4 k-mesh, bands at 9 k-points): 25 s on 4 vCPUs (Intel Xeon).", "Our DFT code, r²SCAN+rVV10+SOC single point with band energies, 2 runs (14 atoms, 3×3×3 k-mesh): 17 s (with a search for the band edges over many further k-points) and 23 s (bands at 10 k-points) on 16 vCPUs (Intel Xeon).", "Together these used 32 vCPU-minutes."]}}